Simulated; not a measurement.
{"series": "A metal's adatom takes a ligand from the terrace and desorbs (the metal and its face: Ta on Ta(110); the element that it takes: F; the atoms of that element that it already has: 1; the atoms of that element on the cell's terrace: 4)", "what_changes": "its other ligands, which are O atoms", "about": "These values are gathered from the members' own records, and the series may have further members that aren't given here. A pair of members is compared in the methods that have both. The methods disagree on it if two put it in opposite orders, each by more than any stated margin, and it's otherwise too close to tell if one is within that margin. Signs are counted likewise. A percentage is null where the mean size is within the margin. Agreement between methods doesn't show that they're right.", "quantities": [{"quantity": "the barrier to the ligand's uptake, from the lowest earlier minimum, in eV", "methods_and_checks": ["Plane-wave PAW DFT on slabs in the DFT code, with no zero-point terms. A learned potential proposed the structures, r²SCAN+rVV10 converged them, and any other method is a single point on those. This sort of step hasn't been checked against measurements. In a related check of 14 measured bonds of H, O, Cl and I atoms to metals, r²SCAN+rVV10 overbound by a mean 12% (28% in the four with a halogen), where RPBE erred by 5%. RPBE has no dispersion term, so can put a state that dispersion binds, as it does a large adsorbed molecule, far too high. The methods' agreement is therefore also counted without it. Each member's path starts from just one arrangement. So a difference of several tenths of an eV, or as much as a barrier itself, may only reflect the side from which the ligand comes, or a missed path."], "members": [{"member": "0", "note": "Its own record lists a doubt. It counts from a form of the surface 0.23 eV below the prepared one. The barrier counts from before a move of 3.3 Å to the path's start, whose own saddle wasn't located. Its path ends 0.67 eV above the lowest adsorbed product found. ", "r²SCAN+rVV10": 0.79, "rev-vdW-DF2": 0.69, "RPBE": 0.75}, {"member": "1", "note": "Its own record lists a doubt. It counts from a form of the surface 0.11 eV below the prepared one. The barrier counts from before a move of 2.1 Å to the path's start, whose own saddle wasn't located. Its path ends 0.74 eV above the lowest adsorbed product found. ", "r²SCAN+rVV10": 1.03, "rev-vdW-DF2": 0.95, "RPBE": 1.03}], "agreement": {"margin": 0.03, "all methods but RPBE": {"on_each_member's_sign": {"agree": 2, "disagree": 0}, "on_each_pair's_order": {"agree": 1, "disagree": 0}}, "all methods": {"on_each_member's_sign": {"agree": 2, "disagree": 0}, "on_each_pair's_order": {"agree": 1, "disagree": 0}}, "rev-vdW-DF2 against r²SCAN+rVV10": {"on_each_member's_sign": {"agree": 2, "disagree": 0}, "on_each_pair's_order": {"agree": 1, "disagree": 0}, "mean_difference": -0.09, "mean_absolute_difference_as_percent_of_the_mean_size": 9.9, "mean_absolute_difference_in_changes_between_members_as_percent_of_their_mean_size": 8.3}, "RPBE against r²SCAN+rVV10": {"on_each_member's_sign": {"agree": 2, "disagree": 0}, "on_each_pair's_order": {"agree": 1, "disagree": 0}, "mean_difference": -0.02, "mean_absolute_difference_as_percent_of_the_mean_size": 2.2, "mean_absolute_difference_in_changes_between_members_as_percent_of_their_mean_size": 16.7}}}, {"quantity": "the reaction energy of the ligand's uptake, to the lowest adsorbed product found, in eV", "methods_and_checks": ["Plane-wave PAW DFT on slabs in the DFT code, with no zero-point terms. A learned potential proposed the structures, r²SCAN+rVV10 converged them, and any other method is a single point on those. This sort of step hasn't been checked against measurements. In a related check of 14 measured bonds of H, O, Cl and I atoms to metals, r²SCAN+rVV10 overbound by a mean 12% (28% in the four with a halogen), where RPBE erred by 5%. RPBE has no dispersion term, so can put a state that dispersion binds, as it does a large adsorbed molecule, far too high. The methods' agreement is therefore also counted without it."], "members": [{"member": "0", "note": "Its own record lists a doubt. It counts from a form of the surface 0.23 eV below the prepared one.", "r²SCAN+rVV10": -0.26, "rev-vdW-DF2": -0.41, "RPBE": -0.29}, {"member": "1", "note": "Its own record lists a doubt. It counts from a form of the surface 0.11 eV below the prepared one.", "r²SCAN+rVV10": 0.26, "rev-vdW-DF2": 0.14, "RPBE": -0.01}], "agreement": {"margin": 0.03, "all methods but RPBE": {"on_each_member's_sign": {"agree": 2, "disagree": 0}, "on_each_pair's_order": {"agree": 1, "disagree": 0}}, "all methods": {"on_each_member's_sign": {"agree": 1, "disagree": 0, "too_close_to_tell": 1}, "on_each_pair's_order": {"agree": 1, "disagree": 0}}, "rev-vdW-DF2 against r²SCAN+rVV10": {"on_each_member's_sign": {"agree": 2, "disagree": 0}, "on_each_pair's_order": {"agree": 1, "disagree": 0}, "mean_difference": -0.135, "mean_absolute_difference_as_percent_of_the_mean_size": 51.9, "mean_absolute_difference_in_changes_between_members_as_percent_of_their_mean_size": 5.8}, "RPBE against r²SCAN+rVV10": {"on_each_member's_sign": {"agree": 1, "disagree": 0, "too_close_to_tell": 1}, "on_each_pair's_order": {"agree": 1, "disagree": 0}, "mean_difference": -0.15, "mean_absolute_difference_as_percent_of_the_mean_size": 57.7, "mean_absolute_difference_in_changes_between_members_as_percent_of_their_mean_size": 46.2}}}, {"quantity": "the desorption energy of the lowest adsorbed product found, in eV", "methods_and_checks": ["Plane-wave PAW DFT on slabs in the DFT code, with no zero-point terms. A learned potential proposed the structures, r²SCAN+rVV10 converged them, and any other method is a single point on those. This sort of step hasn't been checked against measurements. In a related check of 14 measured bonds of H, O, Cl and I atoms to metals, r²SCAN+rVV10 overbound by a mean 12% (28% in the four with a halogen), where RPBE erred by 5%. RPBE has no dispersion term, so can put a state that dispersion binds, as it does a large adsorbed molecule, far too high. The methods' agreement is therefore also counted without it."], "members": [{"member": "0", "note": "Its own record lists a doubt.", "r²SCAN+rVV10": 5.26, "rev-vdW-DF2": 5.11, "RPBE": 4.08}, {"member": "1", "note": "Its own record lists a doubt.", "r²SCAN+rVV10": 5.0, "rev-vdW-DF2": 4.46, "RPBE": 3.45}], "agreement": {"margin": 0.03, "all methods but RPBE": {"on_each_member's_sign": {"agree": 2, "disagree": 0}, "on_each_pair's_order": {"agree": 1, "disagree": 0}}, "all methods": {"on_each_member's_sign": {"agree": 2, "disagree": 0}, "on_each_pair's_order": {"agree": 1, "disagree": 0}}, "rev-vdW-DF2 against r²SCAN+rVV10": {"on_each_member's_sign": {"agree": 2, "disagree": 0}, "on_each_pair's_order": {"agree": 1, "disagree": 0}, "mean_difference": -0.345, "mean_absolute_difference_as_percent_of_the_mean_size": 6.7, "mean_absolute_difference_in_changes_between_members_as_percent_of_their_mean_size": 150.0}, "RPBE against r²SCAN+rVV10": {"on_each_member's_sign": {"agree": 2, "disagree": 0}, "on_each_pair's_order": {"agree": 1, "disagree": 0}, "mean_difference": -1.36, "mean_absolute_difference_as_percent_of_the_mean_size": 26.6, "mean_absolute_difference_in_changes_between_members_as_percent_of_their_mean_size": 142.3}}}, {"quantity": "the reaction energy, to the product in the gas, in eV", "methods_and_checks": ["Plane-wave PAW DFT on slabs in the DFT code, with no zero-point terms. A learned potential proposed the structures, r²SCAN+rVV10 converged them, and any other method is a single point on those. This sort of step hasn't been checked against measurements. In a related check of 14 measured bonds of H, O, Cl and I atoms to metals, r²SCAN+rVV10 overbound by a mean 12% (28% in the four with a halogen), where RPBE erred by 5%. RPBE has no dispersion term, so can put a state that dispersion binds, as it does a large adsorbed molecule, far too high. The methods' agreement is therefore also counted without it."], "members": [{"member": "0", "note": "Its own record lists a doubt. It counts from a form of the surface 0.23 eV below the prepared one.", "r²SCAN+rVV10": 4.99, "rev-vdW-DF2": 4.7, "RPBE": 3.8}, {"member": "1", "note": "Its own record lists a doubt. It counts from a form of the surface 0.11 eV below the prepared one.", "r²SCAN+rVV10": 5.25, "rev-vdW-DF2": 4.6, "RPBE": 3.45}], "agreement": {"margin": 0.03, "all methods but RPBE": {"on_each_member's_sign": {"agree": 2, "disagree": 0}, "on_each_pair's_order": {"agree": 0, "disagree": 1}}, "all methods": {"on_each_member's_sign": {"agree": 2, "disagree": 0}, "on_each_pair's_order": {"agree": 0, "disagree": 1}}, "rev-vdW-DF2 against r²SCAN+rVV10": {"on_each_member's_sign": {"agree": 2, "disagree": 0}, "on_each_pair's_order": {"agree": 0, "disagree": 1}, "mean_difference": -0.47, "mean_absolute_difference_as_percent_of_the_mean_size": 9.2, "mean_absolute_difference_in_changes_between_members_as_percent_of_their_mean_size": 138.5}, "RPBE against r²SCAN+rVV10": {"on_each_member's_sign": {"agree": 2, "disagree": 0}, "on_each_pair's_order": {"agree": 0, "disagree": 1}, "mean_difference": -1.5, "mean_absolute_difference_as_percent_of_the_mean_size": 29.2, "mean_absolute_difference_in_changes_between_members_as_percent_of_their_mean_size": 234.6}}}]}